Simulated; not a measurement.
{"formula": "NiCrO4·H2O", "space_group": "C2/c", "property": "relaxed structure and formation energy", "method": {"name": "r²SCAN+U (U = 2.4 eV on Ni and 1 eV on Cr)", "program": "dft", "known_error": "On oxides and halides with a U in our tests, it missed measured formation enthalpies by 0.03 eV per atom and volumes by 1% on average. Its competing phases and elements may have used any of our builds. Put on one zero, their energies agreed within 0.13 meV per atom in nine of ten, but about one magnetic run in fifty ended in another state."}, "notes": ["The hull is built from a list of measured and predicted phases of these elements, in the same method. Most of those were relaxed by a learned potential and then loosely by DFT, which in a few left the potential's cell as it was.", "The energies of the metals with a U, and of O₂, F₂ and Cl₂, each have a shift that is fitted to measured formation enthalpies.", "The formation energy leaves out zero-point energy, which matters with so much hydrogen.", "A label such as O1 counts that element's sites, in the structure's order.", "The formation energy is relative to Ni's fitted energy, Cr's fitted energy, O₂'s fitted energy and H₂ molecules.", "Our list of phases has no other structure of this formula, so none was compared.", "In our tests on oxides of divalent Mn or Ni, the gap in r²SCAN with a U was mostly too narrow, by up to 1.8 eV.", "r²SCAN+U can choose the wrong magnetic order, or give one to a crystal that really has none."], "values": {"formation_energy_eV_per_atom": -1.41, "energy_above_hull_meV_per_atom": 0, "band_gap_eV": 2.3, "gap_is_direct": false, "least_direct_gap_eV": 2.37, "density_g_per_cm3": 3.38, "volume_Å3_per_atom": 10.52, "magnetic_order": "antiferromagnetic", "kind_of_order_is_decided_in_this_method": true, "net_moment_μB_per_formula_unit": 0.0, "dimensions_of_bonding": 3, "is_polar": false, "nearest_neighbours_Å": {"O–H": 0.99, "Cr–O": 1.63, "Ni–O": 1.98}, "neighbours": {"Ni": "6 O (2 at 1.98, 2 at 2.01 and 2 at 2.15 Å) [NiO₆ octahedron, angles 86 to 94°]", "Cr": "4 O (2 at 1.63 and 2 at 1.65 Å) [CrO₄ tetrahedron]", "O1": "2 H at 0.99 Å (106° apart) and 2 Ni at 2.15 Å (Ni–O–Ni 124°)", "O2": "1 Cr at 1.65 Å and 1 Ni at 2.01 Å (Cr–O–Ni 127°)", "O3": "1 Cr at 1.63 Å and 1 Ni at 1.98 Å (Cr–O–Ni 138°)", "H": "1 O at 0.99 Å, facing 1 O at 1.77 Å (O–H···O 164°)"}, "shortest_distances_of_other_pairs_Å": {"Ni–Cr": 3.28, "Ni–Ni": 3.8}, "lowest_mixture_of_other_formulas": [{"formula": "NiCrO4", "space_group": "Cmcm", "share_of_atoms": 0.667, "formation_energy_eV_per_atom": -1.564, "structure_is_from": "the Materials Project"}, {"formula": "H2O", "space_group": "Cmc2_1", "share_of_atoms": 0.333, "formation_energy_eV_per_atom": -1.094, "structure_is_from": "the Materials Project"}], "energy_above_that_mixture_meV_per_atom": -2}, "structure": {"cell": {"a": 6.882, "b": 8.118, "c": 7.603, "beta": 116.98}, "sites": [["Ni", "4a", 0, 0, 0], ["Cr", "4e", 0, 0.3297, 0.25], ["O", "4e", 0, 0.8765, 0.25], ["O", "8f", 0.1154, 0.2132, 0.1453], ["O", "8f", 0.1898, 0.4435, 0.4163], ["H", "8f", 0.1292, 0.1966, 0.8007]], "relaxed_in": "r²SCAN+U (U = 2.4 eV on Ni and 1 eV on Cr)", "before_relaxation": {"source": "a calculated one from the Open Quantum Materials Database", "space_group": "C2/c", "cell": {"a": 6.815, "b": 7.829, "c": 7.301, "beta": 116.21}, "sites": [["Ni", "4a", 0, 0, 0], ["Cr", "4e", 0, 0.3411, 0.25], ["O", "4e", 0, 0.8693, 0.25], ["O", "8f", 0.1258, 0.217, 0.1493], ["O", "8f", 0.1864, 0.4582, 0.4303], ["H", "8f", 0.1337, 0.2066, 0.8025]]}}, "notes_on_the_results": {"notes": ["DFT reaches this structure both by itself and after a learned potential has taken the relaxation's first steps. No distortion of lower symmetry was looked for, except any that an order of spins or orbitals brings, so the crystal may be unstable against one.", "Through its 6 O, Ni shares corners with 2 Ni (Ni–O–Ni 124°) and 4 Cr. Through its 4 O, Cr shares corners with 4 Ni.", "The relaxed crystal is itself among the listed phases, one from OQMD.", "Occupations of the d shells' natural orbitals, out of 1 for each spin, with U = 1 eV on Cr and 2.4 eV on Ni: Ni, majority 1.00 × 2, 0.99 × 2, 0.97 and minority 0.99 × 3, 0.16, 0.12; Cr, 0.45 × 2, 0.44, 0.43, 0.39 in both spins.", "The band gap is indirect, from the zone-boundary point k = (0.5, 0.5, −0.5) to the zone-boundary point k = (0, 1, 0). The least direct gap lies at the zone-boundary point k = (0.5, 0.5, 0). Here k is in the reciprocal axes of the conventional cell."]}, "run_times": {"relaxation_and_ground_state": ["The learned potential PET-OMat, first guess at the structure, which DFT may not use (18 atoms): 13 s on 4 vCPUs (AMD EPYC).", "r²SCAN+U single point, 7 runs (18 atoms): from 9 s (48 k-points, light settings) to 58 s (243 k-points, spin-polarised) on 4 vCPUs (Intel Xeon), summing to 2.6 min.", "r²SCAN+U single point, 9 runs (spin-polarised): from 8 s (18 atoms, 48 k-points, light settings) to 38 s (72 atoms, 12 k-points, light settings) on 16 vCPUs, summing to 2.5 min.", "r²SCAN+U relaxation, 2 runs (18 atoms, spin-polarised): 14 s (48 k-points, 7 steps) and 27 s (243 k-points, 4 steps) on 16 vCPUs (AMD EPYC).", "r²SCAN+U relaxation (18 atoms, 36 k-points, spin-polarised, 6 steps): 42 s on 4 vCPUs (Intel Xeon Platinum 8259CL).", "r²SCAN+U single point with band energies, 3 runs (18 atoms, 243 k-points, spin-polarised): from 53 s (bands at 67 k-points) to 1.8 min (bands at 151 k-points) on 4 vCPUs, summing to 3.7 min.", "Together these used 79 vCPU-minutes."]}}